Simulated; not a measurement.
{"title": "Diffusion of Pt through Ni₂Al₃, by Ni vacancies", "series": ["Guests in Ni₂Al₃, on the Ni site", "Pt in intermetallic compounds, on a host atom's site"], "method": "Plane-wave PAW DFT in our DFT code, in a neutral periodic cell of the ideal crystal, of fixed size, at 0 K, with no zero-point energy or spin–orbit coupling. The learned potential PET-MAD-S 1.6 proposed starting structures, and gives none of the values. r²SCAN relaxed them with quicker settings: a 2×2×2 k-mesh, a smearing of 0.2 eV, coarser grids, larger cores for a host's late metals, and plane waves that fade out around 390 eV. r²SCAN's energies are single points at those structures, on a 6×6×6 mesh (interpolated from a coarser one) with that cutoff at 570 eV and a search for lower electronic and magnetic states, and are extrapolated from a smearing of 0.1 eV to none. PBEsol, RPBE and optB86b-vdW gave single points on the coarse mesh, with spin only where r²SCAN has moments and with those structures stretched to each one's own lattice, and take r²SCAN's correction for the mesh.", "search": "The potential found 24 forms and tried 81 paths between them. r²SCAN then made 16 relaxations, screened the saddles that could matter by single points, and made 6 climbing-image elastic bands, from bent starts. No saddle's vibrations were calculated. The search allows one vacancy, within 5.8 Å of the guest, and at most one host atom on a wrong site, so it leaves out clusters of vacancies. This is diffusion through the perfect lattice, while in a real film grain boundaries are often much faster.", "definitions": "The migration barrier is the highest saddle of the lowest path found on which the guest can travel without end, over the defect's lowest form. The pair has to travel as a whole, so the vacancy must also get round the guest, or leave it and come back. A binding energy is positive where the two attract. The activation energies are the highest saddle over the lone guest on its site, with and without the cost of making the vacancy, and hold at low temperature while few guests are paired. But where a vacancy costs less than the binding energy, most guests on these sites are paired in equilibrium, so the one with equilibrium vacancies counts from the pair, and equals the migration barrier. Clusters aren't allowed for. A guest that prefers another sort of site has to pay that difference too. A removed host atom goes to a reservoir at either of two limits. Each is where the host meets that pure element (face-centred cubic Ni; face-centred cubic Al) or, if that comes first, where the other element's vacancies cost nothing. Each method has its own limits, which are named as in r²SCAN. These are outer bounds, which ignore antisites, the host's other compounds and any that the guest would form. A relaxation volume is by how much the defect would swell the crystal at a fixed shape (which the bulk modulus also assumes), and directions are on the conventional cell's three axes.", "known_errors": "Against measurements, the main method's activation energies with equilibrium vacancies, taken at a pure element's chemical potential or midway between the two and not at these records' narrower limits, were 51% off on average (2.25 eV, and at worst 101% too high, for Mo in MoSi₂) for 10 cases in TiC, ZrC, NbC, NiAl, MoSi₂, TiSi₂, CoSi₂ and TiN, and 9 were too high. That misses our mark for the values. The other functionals erred alike. The cell's size and the search's limits explain a part. The rest, which wasn't tested, is probably that real samples are off stoichiometry, and diffuse by clusters of defects or along boundaries. So diffusion in a real film may be many decades faster. The barrier wasn't checked apart from the other terms. In tests, a final mesh 1.6 times as dense moved 9 barriers by 0.01 eV on average (0.4% of their size, and 0.03 eV at most), and 21 vacancies' formation energies by 0.03 eV on average (1.4% of their size, and 0.13 eV at most). Cells of twice the size moved 14 barriers by 0.09 eV on average (3.0% of their size, and 0.39 eV at most), and 12 vacancies' formation energies by 0.07 eV on average (2.3% of their size, and 0.29 eV at most). VASP in our DFT code's place moved 7 barriers by 0.01 eV on average (0.3% of their size, and 0.02 eV at most), and 4 vacancies' formation energies by 0.01 eV on average (0.3% of their size, and 0.02 eV at most). The search can miss a lower path or form. Of 53 routes that a test searched again, twice as hard and with other potentials, 4 ended with a saddle or a resting form over 0.1 eV lower, and 2 with one that much higher, by up to 23% of the barrier. Binding energies are less sure in proportion. The denser mesh moved 7 of them by 0.03 eV on average (9% of their size, and 0.06 eV at most), and the larger cells moved 10 by 0.04 eV (10%, and 0.14 eV at most).", "host": {"name": "Ni₂Al₃", "structure": "Ni₂Al₃ type", "space_group": "P-3m1 (164)", "r²SCAN lattice constants, Å": [4.005, 4.005, 4.869], "r²SCAN bulk modulus, GPa": 145, "supercell": "90 sites, at least 11.96 Å from their images", "formation energy, eV per atom": {"r²SCAN": -0.64, "PBEsol": -0.62, "RPBE": -0.6, "optB86b-vdW": -0.62}, "r²SCAN mean Bader charges, e": {"Ni": -2.75, "Al": 1.83}, "r²SCAN chemical potentials, in eV from the pure elements'": {"Ni-rich": {"Ni": 0.0, "Al": -1.07}, "Al-rich": {"Ni": -1.6, "Al": 0.0}}}, "values": {"migration barrier, eV": {"r²SCAN": 2.86, "PBEsol": 2.64, "RPBE": 2.47, "optB86b-vdW": 2.56}, "vacancy's formation energy, eV": {"against pure Ni": {"r²SCAN": 2.1, "PBEsol": 2.05, "RPBE": 1.93, "optB86b-vdW": 1.96}, "Ni-rich": {"r²SCAN": 2.1, "PBEsol": 2.05, "RPBE": 1.93, "optB86b-vdW": 1.96}, "Al-rich": {"r²SCAN": 0.5, "PBEsol": 0.49, "RPBE": 0.44, "optB86b-vdW": 0.42}}, "activation energy with equilibrium vacancies, eV": {"Ni-rich": {"r²SCAN": 4.84, "PBEsol": 4.6, "RPBE": 4.3, "optB86b-vdW": 4.43}, "Al-rich": {"r²SCAN": 3.24, "PBEsol": 3.04, "RPBE": 2.82, "optB86b-vdW": 2.89}}, "binding energy of the lowest pair, eV": {"r²SCAN": 0.12, "PBEsol": 0.09, "RPBE": 0.09, "optB86b-vdW": 0.09}, "activation energy at a fixed concentration of vacancies, eV": {"r²SCAN": 2.74, "PBEsol": 2.55, "RPBE": 2.38, "optB86b-vdW": 2.47}, "r²SCAN binding energy of a pair 5.77 Å apart, partly with the quicker settings, eV": 0.0, "the path's highest hop that moves the guest": {"in which": "the guest moves 2.82 Å", "its top over the lowest pair, eV": {"r²SCAN": 2.86, "PBEsol": 2.64, "RPBE": 2.47, "optB86b-vdW": 2.56}}, "directions": "That barrier is for travel within the (0 0 1) plane or any equivalent. A vacancy that goes further than 5.8 Å from the guest wasn't tried, and might open more directions at that barrier.", "migration barrier in all three dimensions (an upper bound), eV": {"r²SCAN": 3.03, "PBEsol": 2.94, "RPBE": 2.71, "optB86b-vdW": 2.82}, "agreement": "r²SCAN, PBEsol, RPBE and optB86b-vdW put the migration barrier from 2.47 to 2.86 eV, a spread of 14% of r²SCAN's value."}, "rates": {"about": "Each is log₁₀ of a rate in s⁻¹, as ν exp(−E/kT) with that functional's energy. ν is 2.9 THz, the frequency in a sine-shaped well of the limiting hop's r²SCAN height, length and mass. That leaves out the entropy and the number of equivalent hops, which can add two or more decades, and an error of 0.1 eV is 0.75 decades at 400 °C.", "one pair's passages over the highest saddle": {"100 °C": {"r²SCAN": -26.1, "PBEsol": -23.2, "RPBE": -20.9, "optB86b-vdW": -22.1}, "400 °C": {"r²SCAN": -8.9, "PBEsol": -7.3, "RPBE": -6.0, "optB86b-vdW": -6.7}, "800 °C": {"r²SCAN": -1.0, "PBEsol": 0.1, "RPBE": 0.9, "optB86b-vdW": 0.5}}}, "the lowest form, in r²SCAN": {"form": "The guest is on a site of Ni, 0.03 Å from its centre. Empty site: Ni (2.7 Å from the guest).", "guest's nearest atoms' distances, Å": {"Al": [2.46, 2.47, 2.47, 2.5, 2.52, 2.56, 2.58, 2.59], "Ni": [2.75, 2.75]}, "guest's Bader charge, e": -4.07, "guest's Bader volume, Å³": 34.2, "guest's moment, μB": 0.0, "relaxation volume, Å³": 5.3, "atoms around the guest (x y z from it, Å)": "Al 2.02 1.21 -0.72; Al -2.03 1.21 -0.72; Al 0.00 0.02 2.47; Al 0.00 -2.38 -0.78; Al 0.00 -0.07 -2.52; Al 0.00 2.38 0.93; Al 2.07 -1.19 0.99; Al -2.07 -1.19 0.99; Ni 2.02 -1.15 -1.47; Ni -2.02 -1.15 -1.47"}, "the highest saddle, in r²SCAN": {"on a hop in which": "the guest moves 2.82 Å", "guest's nearest atoms' distances, Å": {"Al": [2.38, 2.38, 2.4, 2.41], "Ni": [2.86, 2.86, 2.9, 2.91]}, "guest's moment, μB": 0.0, "relaxation volume, Å³": 6.4, "atoms around the guest (x y z from it, Å)": "Al 1.04 -2.09 0.48; Al 0.90 0.57 -2.14; Al -1.32 -0.63 1.90; Al -1.33 1.95 0.45; Ni 0.81 -1.81 -2.06; Ni 2.72 -0.64 -0.64; Ni -1.21 1.66 -2.05; Ni 0.76 2.73 -0.65; Al 2.74 1.65 0.34; Al -1.29 -0.70 -3.01; Al -1.20 -2.90 -1.34; Al 2.88 -0.59 1.81; Al 0.81 2.82 1.83; Al -3.18 0.49 -1.37"}, "path": {"about": "Energies here are r²SCAN's with the quicker settings, over form A, which is the lowest with the final ones. These hops can be repeated without end, and each round advances the guest by 2.0 Å along [0 1 0] on average.", "forms": {"A": {"energy, eV": 0.0, "form": "The guest is on a site of Ni, 0.03 Å from its centre. Empty site: Ni (2.7 Å from the guest)."}, "B": {"energy, eV": 0.91, "form": "The guest is on a site of Ni, 0.05 Å from its centre. Empty or shared sites: Ni (2.7 Å from the guest), Ni (2.8 Å from the guest). An atom of Ni (4.1 Å from the guest) lies off the sites, 2.45 Å from an atom of Al."}, "C": {"energy, eV": 0.11, "form": "The guest is on a site of Ni, 0.06 Å from its centre. Empty site: Ni (4.0 Å from the guest)."}, "D": {"energy, eV": 0.99, "form": "The guest is on a site of Ni, 0.11 Å from its centre. Empty or shared sites: Ni (3.9 Å from the guest), Ni (4.0 Å from the guest). An atom of Ni (4.9 Å from the guest) lies off the sites, 2.42 Å from an atom of Al."}, "E": {"energy, eV": 0.11, "form": "The guest is on a site of Ni, 0.08 Å from its centre. Empty site: Ni (4.1 Å from the guest)."}, "F": {"energy, eV": 1.19, "form": "The guest lies off the sites, 2.42 Å from the nearest. Empty sites: Ni (2.9 Å from the guest), Ni (2.9 Å from the guest)."}}, "hops": [{"from": "A", "to": "B", "in which": "an atom of Ni moves 2.94 Å", "top, eV": 2.76}, {"from": "B", "to": "A", "in which": "an atom of Ni moves 2.94 Å", "top, eV": 2.76}, {"from": "A", "to": "C", "in which": "an atom of Ni moves 2.77 Å", "top, eV": 2.72}, {"from": "C", "to": "D", "in which": "an atom of Ni moves 2.91 Å", "top, eV": 2.66}, {"from": "D", "to": "E", "in which": "an atom of Ni moves 2.92 Å", "top, eV": 2.78}, {"from": "E", "to": "F", "in which": "the guest moves 2.82 Å", "top, eV": 2.84}, {"from": "F", "to": "E", "in which": "the guest moves 2.82 Å", "top, eV": 2.84}, {"from": "E", "to": "D", "in which": "an atom of Ni moves 2.92 Å", "top, eV": 2.78}, {"from": "D", "to": "C", "in which": "an atom of Ni moves 2.91 Å", "top, eV": 2.66}, {"from": "C", "to": "A", "in which": "an atom of Ni moves 2.77 Å", "top, eV": 2.72}]}, "run_times": ["r²SCAN relaxation of the perfect supercell, in our DFT code (90 atoms): 26 s on 16 vCPUs (AMD EPYC).", "r²SCAN single points at the full cutoff, on the fine mesh with a search for lower electronic states, and on the coarse mesh, in our DFT code, 9 runs (89 to 90 atoms): 26 to 32 s each on one H100.", "single points in PBEsol, RPBE, optB86b-vdW, in our DFT code, 4 runs (89 to 90 atoms): 9 to 41 s each on one H100.", "relaxations of a reference crystal or molecule in each functional, in our DFT code, 8 runs (1 to 5 atoms): 6 to 53 s each on 8 vCPUs (AMD EPYC, AMD EPYC 9755).", "a search for forms and paths with the learned potential PET-MAD-S 1.6, which only proposes structures (89 atoms): 923 s on 8 vCPUs (Intel Xeon).", "a stretch of the search for the lowest path, which is many r²SCAN relaxations and elastic bands, in our DFT code (89 atoms): 79 s on one H100.", "a search for single sites' forms with the learned potential PET-MAD-S 1.6, which only proposes structures, 2 runs (89 to 90 atoms): 44 to 301 s each on 4 vCPUs (AMD EPYC, Intel Xeon).", "r²SCAN relaxations of one site, in our DFT code, 2 runs (89 to 90 atoms): 36 to 50 s each on 8 vCPUs (AMD EPYC, AMD EPYC 9755)."]}